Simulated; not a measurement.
{"material": "amorphous SiO₂/largely crystalline HfO₂ with an oxide layer of 75% Ho and 25% Gd", "family": "dipole layers between amorphous silica and largely crystalline hafnia", "design": {"dopant": "Ho", "codopant": "Gd", "share": 25}, "added_cations_1e14_per_cm2": {"Gd": 1.81, "Ho": 5.44}, "method": "Learned potentials made this structure. NEP89 quenched the two films, and PET-MAD relaxed them, and then, with every mass set to 25 u, melted the middle of the stack at 5000 K, held it at 3200 K for 4.5 ps, cooled it to 1400 K in 9 ps and then to 100 K, and relaxed it. r²SCAN in VASP at 420 eV (PAW, Γ point, dipole correction) then relaxed it for up to 12 steps, towards 0.12 eV/Å. Atoms tagged 0 stayed where the potentials put them, and those tagged 2 moved as one body. A threshold shift is the vacuum step of a blank, which is the same stack with a layer of HfO₂, less this stack's. The learned potential is poor for open 4f shells, so it melted Y in place of Gd, and only the DFT relaxation tells the two apart. There Gd is trivalent, with its 4f electrons held in the core, so their levels are left out of the gap. The learned potential is poor for open 4f shells, so it melted Y in place of Ho, and only the DFT relaxation tells the two apart. There Ho is trivalent, with its 4f electrons held in the core, so their levels are left out of the gap. Our DFT code has no PAW file of Eu, Gd or Yb with 4f in the core, so VASP calculated these cells. The undoped ones are our DFT code's.", "check_against_measurements": "This method missed its check: for six elements, differences between mean shifts were 0.32 V off, where 0.25 was allowed and predicting no change gives 0.44. That supports a large change's direction, and not its size. The other quantities are unchecked. Measured with Gd alone, in other stacks: about −0.35 V from a cap of unknown dose, though +0.11 V without the gate's silicon overlayer (Caraveo-Frescas et al., Applied Physics Letters, 2012). No measured shift was compared for Ho.", "limits": "There is no silicon channel, gate metal or fixed charge, and the layer was put at the interface by hand. The potentials have no explicit long-range electrostatics. PET-MAD's energies favour large dipoles more than r²SCAN's do, so it probably exaggerates differences between layers. The slab's free faces can set its gap. The melt's height is fixed by an assumed volume for each oxide, which the added thickness mostly repeats.", "note": "This is one small glass. Its step scatters from glass to glass by 0.6 to 1.2 V, depending on the layer, so only the mean of many is a prediction. A state's shares are of its weight inside VASP's PAW spheres, and another division would give other shares.", "caution": "Some of these results are doubtful; see the notes after them.", "zero_of_the_shifts": "The blank only adds HfO₂ to HfO₂, which should shift nothing, yet its vacuum step lies 0.26 ± 0.05 V from that of the stack with no layer, for an unknown cause. So the zero of these shifts is unsure by about that much, and those from the blank were mostly more negative than the measured ones. This layer's mean shift is negative from the blank and positive from the stack with no layer, so the calculation doesn't show which way it moves a threshold.", "threshold_shift_of_all_cells_V": {"mean": -0.245, "standard_error": 0.076, "cells": 127, "mean_from_the_stack_with_no_layer": 0.015}, "r2SCAN": {"vacuum_step_hafnia_less_silica_eV": -1.435, "slab_gap_eV": 4.233, "highest_filled_state_shares": {"O": 0.92, "Si": 0.0, "Hf": 0.04, "Gd": 0.02, "Ho": 0.02}, "lowest_empty_state_shares": {"O": 0.15, "Si": 0.0, "Hf": 0.84, "Gd": 0.0, "Ho": 0.01}, "threshold_shift_V": -0.509, "largest_force_left_eV_per_angstrom": 0.176, "dopants": {"Gd": {"effective_coordination_number": 6.38, "oxygen_bond_angstrom": 2.351, "share_of_its_oxygens_on_Si": 0.57, "share_of_its_oxygens_on_Hf": 0.57}, "Ho": {"effective_coordination_number": 5.44, "oxygen_bond_angstrom": 2.275, "share_of_its_oxygens_on_Si": 0.5, "share_of_its_oxygens_on_Hf": 0.54}}, "Si_O_Si_bridges": 41, "oxygens_on_one_Si": 14, "O_O_bonds": 0}, "structure_from_the_learned_potentials": {"cell_angstrom": [10.5, 10.5, 29.0], "elements": "O O O O O Si Si O Si Si Si Si O O O O O O Si O O O Si O Si Si O Si Si O O O O O O Si O O O O Si O O O O Si Si Si O O O Si Si Si O O O O O O O Si O O O Si O O Si Si O O Hf Hf O Hf Hf O Hf O O O O O Hf O O O O Hf O O Hf Hf Hf Hf Hf O Hf O O Hf Hf O O O O O O O O Hf O O Hf O Hf O O O O O Hf O O Hf O O O O O Hf O O O O Hf O Hf O O O Hf O O Gd O O O Ho Ho O O O Ho O O O Gd Ho O O Ho Ho", "tags": "11100010101011010011110001001100010111001110101101010011110111000111000021212112221112111112212111112221211122222222222121111112212221112112122211111111111111111111", "positions_angstrom": [[7.366, 0.588, 9.831], [1.078, 4.447, 11.022], [9.888, 7.736, 11.976], [3.056, 2.138, 5.333], [9.836, 2.84, 7.626], [6.588, 8.017, 8.583], [9.4, 7.039, 13.396], [6.633, 6.939, 7.378], [2.89, 8.252, 9.495], [5.746, 5.693, 6.89], [4.525, 3.788, 13.3], [9.728, 3.36, 6.072], [9.63, 9.728, 10.391], [7.717, 2.38, 11.694], [7.892, 8.933, 8.428], [4.456, 10.202, 13.952], [4.562, 0.267, 6.5], [6.863, 2.815, 7.566], [5.504, 7.842, 11.345], [4.792, 2.576, 14.373], [5.912, 4.137, 12.581], [6.497, 7.36, 10.061], [1.737, 2.535, 6.167], [1.404, 1.349, 7.243], [3.181, 6.99, 6.746], [0.143, 4.195, 9.696], [0.522, 5.616, 8.575], [4.098, 9.515, 7.367], [0.242, 8.912, 11.279], [1.309, 1.957, 12.012], [2.936, 9.624, 8.519], [5.341, 8.984, 8.256], [10.031, 4.957, 6.197], [1.457, 8.366, 10.294], [1.696, 6.51, 6.345], [0.648, 0.936, 13.054], [4.03, 8.105, 10.672], [3.352, 6.242, 16.531], [3.284, 7.019, 8.381], [5.412, 4.876, 8.252], [8.075, 1.895, 13.244], [0.513, 2.486, 9.508], [5.798, 6.63, 12.322], [1.871, 3.975, 6.935], [3.198, 3.657, 12.408], [6.883, 3.196, 5.971], [3.906, 4.849, 15.848], [1.553, 3.556, 12.314], [3.531, 8.483, 6.244], [7.499, 3.904, 18.023], [0.426, 2.668, 5.211], [5.655, 0.024, 12.922], [5.512, 3.273, 8.366], [0.095, 1.511, 8.198], [9.082, 4.441, 9.992], [8.578, 5.682, 12.869], [1.322, 1.205, 14.532], [0.169, 7.141, 14.386], [6.562, 4.777, 5.842], [5.4, 1.076, 11.675], [0.808, 9.924, 12.441], [8.573, 10.144, 9.249], [9.449, 0.382, 8.101], [4.343, 6.039, 6.166], [8.344, 2.953, 5.363], [6.578, 1.671, 10.746], [5.856, 2.879, 9.899], [4.264, 5.139, 14.268], [0.892, 5.282, 7.037], [4.426, 1.811, 6.124], [4.299, 2.592, 7.547], [5.72, 2.302, 5.276], [7.424, 1.68, 23.359], [0.414, 2.731, 19.557], [2.171, 0.536, 23.778], [0.333, 7.99, 19.63], [3.923, 1.686, 23.359], [5.718, 9.333, 20.139], [9.307, 0.397, 17.689], [2.168, 5.79, 23.786], [0.42, 2.94, 21.78], [9.171, 8.23, 23.728], [0.462, 9.416, 18.195], [5.997, 7.413, 15.665], [3.824, 2.684, 19.675], [5.675, 0.536, 23.782], [5.402, 6.76, 19.565], [5.487, 4.503, 16.354], [0.711, 1.414, 17.71], [7.518, 2.628, 19.665], [5.443, 0.342, 16.326], [0.418, 5.465, 21.972], [3.918, 6.94, 23.356], [2.184, 0.062, 18.377], [9.171, 9.597, 22.25], [5.824, 5.132, 18.395], [7.434, 8.017, 19.66], [5.912, 4.098, 20.126], [9.149, 5.412, 18.185], [2.205, 9.398, 20.111], [9.168, 5.788, 23.789], [0.42, 1.683, 23.359], [5.672, 9.601, 22.253], [2.11, 1.541, 19.858], [5.67, 5.792, 23.786], [9.044, 1.707, 16.236], [9.287, 1.499, 19.544], [2.036, 4.055, 20.083], [7.423, 0.215, 21.961], [5.67, 2.978, 23.733], [9.172, 2.974, 23.742], [2.17, 9.604, 22.25], [2.167, 8.231, 23.722], [0.42, 8.191, 21.769], [7.421, 6.937, 23.358], [0.42, 0.218, 21.964], [9.17, 4.347, 22.267], [7.43, 2.938, 21.78], [5.667, 8.232, 23.728], [4.051, 9.174, 18.122], [3.921, 8.192, 21.77], [7.164, 9.123, 17.955], [3.882, 8.002, 19.754], [7.36, 6.59, 18.124], [9.195, 6.75, 19.765], [7.854, 7.772, 16.306], [0.317, 6.776, 17.805], [7.425, 8.187, 21.772], [3.92, 5.464, 21.973], [3.795, 1.364, 17.97], [3.924, 0.218, 21.966], [5.671, 4.352, 22.264], [2.172, 2.977, 23.734], [7.904, 3.104, 14.294], [9.179, 4.037, 20.056], [2.223, 6.912, 19.589], [0.419, 6.939, 23.356], [7.326, 1.247, 18.033], [5.643, 0.115, 18.398], [9.169, 0.531, 23.78], [9.093, 9.24, 20.083], [7.423, 5.464, 21.972], [2.168, 4.35, 22.262], [3.922, 2.94, 21.777], [2.416, 9.783, 16.258], [6.654, 5.8, 14.183], [8.117, 7.685, 14.224], [0.802, 3.89, 13.698], [0.203, 4.019, 17.847], [3.393, 1.373, 15.494], [6.841, 2.296, 16.029], [2.753, 3.672, 16.056], [9.555, 1.265, 13.255], [6.04, 9.181, 12.076], [7.433, 4.979, 11.174], [6.995, 0.697, 13.662], [9.255, 9.267, 16.325], [5.61, 1.605, 19.819], [0.688, 8.278, 16.106], [0.27, 2.974, 15.565], [8.711, 5.932, 16.233], [3.999, 4.244, 18.437], [2.059, 5.284, 18.146], [4.435, 8.864, 15.826]]}, "structure_after_r2SCAN": {"cell_angstrom": [10.5, 10.5, 29.0], "elements": "O O O O O Si Si O Si Si Si Si O O O O O O Si O O O Si O Si Si O Si Si O O O O O O Si O O O O Si O O O O Si Si Si O O O Si Si Si O O O O O O O Si O O O Si O O Si Si O O Hf Hf O Hf Hf O Hf O O O O O Hf O O O O Hf O O Hf Hf Hf Hf Hf O Hf O O Hf Hf O O O O O O O O Hf O O Hf O Hf O O O O O Hf O O Hf O O O O O Hf O O O O Hf O Hf O O O Hf O O Gd O O O Ho Ho O O O Ho O O O Gd Ho O O Ho Ho", "tags": "11100010101011010011110001001100010111001110101101010011110111000111000021212112221112111112212111112221211122222222222121111112212221112112122211111111111111111111", "positions_angstrom": [[7.325, 0.572, 9.725], [0.96, 4.385, 11.013], [9.775, 7.573, 11.741], [3.056, 2.138, 5.333], [9.836, 2.84, 7.626], [6.588, 8.017, 8.583], [9.345, 6.768, 13.12], [6.633, 6.939, 7.378], [2.889, 8.24, 9.486], [5.746, 5.693, 6.89], [4.467, 3.538, 13.028], [9.728, 3.36, 6.072], [9.606, 9.726, 10.374], [7.759, 2.256, 11.606], [7.892, 8.933, 8.428], [4.442, 10.0, 13.755], [4.562, 0.267, 6.5], [6.863, 2.815, 7.566], [5.495, 7.732, 11.321], [4.704, 2.296, 14.066], [5.873, 3.929, 12.347], [6.48, 7.278, 10.018], [1.737, 2.535, 6.167], [1.404, 1.349, 7.243], [3.181, 6.99, 6.746], [0.07, 4.186, 9.651], [0.522, 5.616, 8.575], [4.098, 9.515, 7.367], [0.177, 8.782, 11.178], [1.268, 1.76, 11.858], [2.936, 9.624, 8.519], [5.341, 8.984, 8.256], [10.031, 4.957, 6.197], [1.428, 8.299, 10.225], [1.696, 6.51, 6.345], [0.638, 0.753, 12.933], [4.023, 8.076, 10.668], [3.299, 5.905, 16.306], [3.284, 7.019, 8.381], [5.412, 4.876, 8.252], [8.088, 1.795, 13.143], [0.488, 2.482, 9.497], [5.746, 6.476, 12.245], [1.871, 3.975, 6.935], [3.159, 3.448, 12.103], [6.883, 3.196, 5.971], [3.857, 4.528, 15.597], [1.512, 3.37, 12.175], [3.531, 8.483, 6.244], [7.458, 3.476, 17.692], [0.426, 2.668, 5.211], [5.671, -0.096, 12.795], [5.512, 3.273, 8.366], [0.095, 1.511, 8.198], [8.994, 4.425, 9.856], [8.513, 5.439, 12.574], [1.362, 0.961, 14.383], [0.156, 6.801, 14.049], [6.562, 4.777, 5.842], [5.395, 0.96, 11.562], [0.735, 9.717, 12.403], [8.564, 10.145, 9.226], [9.449, 0.382, 8.101], [4.343, 6.039, 6.166], [8.344, 2.953, 5.363], [6.572, 1.624, 10.685], [5.86, 2.867, 9.883], [4.18, 4.851, 14.027], [0.892, 5.282, 7.037], [4.426, 1.811, 6.124], [4.299, 2.592, 7.547], [5.72, 2.302, 5.276], [7.408, 1.254, 23.013], [0.406, 2.325, 19.248], [2.155, 0.11, 23.433], [0.317, 7.578, 19.302], [3.908, 1.261, 23.013], [5.694, 8.926, 19.824], [9.323, 0.002, 17.428], [2.152, 5.364, 23.441], [0.405, 2.514, 21.434], [9.155, 7.804, 23.382], [0.477, 9.031, 17.914], [5.961, 7.089, 15.458], [3.796, 2.288, 19.347], [5.66, 0.11, 23.436], [5.358, 6.366, 19.236], [5.445, 4.184, 16.081], [0.695, 1.033, 17.424], [7.509, 2.23, 19.354], [5.469, 0.006, 16.078], [0.403, 5.039, 21.626], [3.903, 6.514, 23.011], [2.18, -0.324, 18.066], [9.156, 9.172, 21.904], [5.803, 4.747, 18.104], [7.415, 7.614, 19.348], [5.925, 3.701, 19.807], [9.127, 5.024, 17.873], [2.226, 9.005, 19.788], [9.153, 5.362, 23.444], [0.404, 1.257, 23.014], [5.657, 9.175, 21.908], [2.093, 1.142, 19.549], [5.655, 5.366, 23.44], [9.013, 1.327, 15.992], [9.293, 1.116, 19.26], [2.009, 3.65, 19.755], [7.408, -0.211, 21.616], [5.655, 2.552, 23.388], [9.156, 2.549, 23.396], [2.154, 9.178, 21.904], [2.152, 7.805, 23.376], [0.404, 7.765, 21.424], [7.406, 6.511, 23.013], [0.404, -0.208, 21.618], [9.155, 3.921, 21.921], [7.415, 2.512, 21.435], [5.651, 7.806, 23.382], [4.048, 8.809, 17.807], [3.906, 7.766, 21.424], [7.111, 8.713, 17.665], [3.857, 7.612, 19.414], [7.352, 6.174, 17.869], [9.192, 6.355, 19.45], [7.817, 7.429, 16.055], [0.276, 6.369, 17.491], [7.41, 7.761, 21.426], [3.904, 5.038, 21.628], [3.773, 0.998, 17.668], [3.909, -0.208, 21.62], [5.655, 3.926, 21.918], [2.157, 2.552, 23.388], [7.856, 2.985, 14.208], [9.15, 3.645, 19.724], [2.195, 6.531, 19.249], [0.403, 6.513, 23.01], [7.349, 0.804, 17.8], [5.637, -0.277, 18.124], [9.154, 0.105, 23.434], [9.069, 8.84, 19.736], [7.407, 5.038, 21.627], [2.152, 3.925, 21.917], [3.907, 2.514, 21.431], [2.424, 9.457, 15.978], [6.695, 5.363, 14.066], [8.102, 7.388, 14.019], [0.832, 3.636, 13.608], [0.18, 3.632, 17.545], [3.41, 1.086, 15.269], [6.878, 1.931, 15.862], [2.734, 3.336, 15.852], [9.574, 1.177, 13.208], [6.134, 9.069, 11.979], [7.264, 4.958, 10.914], [6.997, 0.592, 13.564], [9.25, 8.884, 16.096], [5.585, 1.226, 19.5], [0.721, 7.904, 15.789], [0.256, 2.621, 15.399], [8.62, 5.551, 15.934], [3.986, 3.877, 18.174], [2.033, 4.885, 17.856], [4.45, 8.584, 15.536]]}, "notes_on_the_results": {"known_limit": "Where our DFT code holds a lanthanide's 4f shell in the core, it uses pslibrary's PAW files with an added f projector. That projector was set by agreement with VASP, so a repeat in VASP isn't wholly independent. "}, "run_times": ["melt and quench of 2 cells with the learned potential PET-MAD, 64 runs (164 atoms): 2,476 to 5,236 s each on 4 vCPUs (AMD EPYC, Intel Xeon).", "r²SCAN relaxation in VASP, 128 runs (164 atoms): 1,748 to 6,874 s each on 16 vCPUs (AMD EPYC, Intel Xeon).", "HSE06 single point in VASP, 4 runs (164 atoms): 1,313 to 2,103 s each on 16 vCPUs (AMD EPYC, Intel Xeon)."]}